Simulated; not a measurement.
{"film": "amorphous In–Zn oxide (In:Zn = 1:5)", "defect": "an oxygen vacancy", "method": "Plane-wave PAW DFT in VASP 6.6.1, with the potentials In_d, Ga_d_GW, Zn, O and H, at 450 eV, in a periodic amorphous cell of about 72 metal atoms, made self-consistent at the one k-point (¼, ¼, ¼). Each run begins with a rough one in PBEsol, which in a charged cell gives a BRMIX warning, as it starts from neutral atoms. Every run is a single point at a structure that r²SCAN relaxed in our DFT code, in a cell that a learned potential had quenched. A defect's structure is a minimum from a search about one site. It needn't be the lowest there, nor its charge the stable one. The cell has one defect for about 100 O, and a uniform background cancels any charge. Its O are matched to the perfect film's by the least movement, which also names any vacant site, and a distance from the defect is from the nearest of that site and its H. The O K edge is the absorption of X-rays by one O's 1s electron, in the dipole approximation, as the mean of three polarisations. The cell is made self-consistent, without spin, with a whole 1s electron or half of one taken from that O and from the cell, in the meta-GGA r²SCAN or LAK. With that density held, the empty levels are found at four special k-points. A line's energy is its level, plus the cost in total energy of the whole hole in the same functional, plus one constant for each method, which puts crystalline ZnO's highest peak at 537.6 eV, the median of seven published spectra, which span 1.1 eV. Lines are Gaussians, 1 eV wide at half height, and there are no vibrations or excitations of a second electron. Everything is for 528 to 548 eV. The edge is where the cross-section first reaches 0.25 Mb, the mean energy is weighted by it, and a peak is a maximum that stands out by 3% of the highest. An initial-state shift is the depth of r²SCAN's 1s level with no hole, less the mean in the perfect cell. For that, the levels of the half of the atoms that lie furthest from the defect are aligned with the perfect cell's. The O is the hydroxyl's, or at a vacancy the one within 4 Å whose level the vacancy changes most, up or down. It's compared with the O at the same site of the perfect film. A film's spectrum would be the mean over all its O. In, Ga and Zn count as bonded to O within 2.65, 2.35 and 2.5 Å, and to H within 2.45, 2.2 and 2.25, and H to O within 1.3.", "film's_making": "The film is modelled by 6 cubic, periodic and stoichiometric cells of 150 atoms, with no surface and no hydrogen of their own. A learned potential cooled each from a melt, at 30 K/ps from 1,900 to 700 K, at no pressure. Most compositions were cooled more slowly, but those like this one then tend to crystallise. 2 more of this film's cells were dropped for beginning to crystallise. r²SCAN relaxed the cells to zero pressure, though a cube keeps a shear stress of about 1 GPa, and aged them: it put a vacancy (neutral, and +2) or a proton at each O, or a hydride beside each metal atom, relaxed, undid that and relaxed again, and kept any form that was over 0.04 eV lower with no O–O or metal–metal bond. A wider search can still find lower ones. A sputtered or ALD film isn't made so, and its structure may differ.", "known_errors": "At three sites in r²SCAN with a whole hole, a 3×3×3 mesh in place of the four k-points changed the cross-section by 1% on average, and moved the edge and peaks by at most 0.1 eV, though a faint peak can come or go. No larger cell was tried, and no second code has repeated a spectrum.", "lab_check": "Six measured peaks of crystalline β-Ga₂O₃, In₂O₃ and Mg(OH)₂ were compared with our nearest ones. On the scale that we had fixed beforehand, from the highest peaks of ZnO and MgO, r²SCAN's with a whole hole were 1.0 eV off on average, or 30% of the peaks' spacing, which misses our bar of 15%. That matched different peaks of MgO, so after seeing the spectra we set the scale here on ZnO alone. On it the miss is 0.5 eV (15%) with a whole hole in either functional, which is no fresh test. Half a hole does as well on the oxides, but gives no separate first peak in the hydroxide. The heights weren't checked, and we found no measured spectrum of a film like these or of a defect.", "series": "O K edges: oxygen vacancies in amorphous In–Zn oxide (In:Zn = 1:5)", "cell": {"name": "cell 5, site 147", "atoms_with_no_defect": "In12 Zn60 O78", "side_Å": 12.18, "film's_density_g/cm³": 5.92}, "charge": "0", "metals_about_the_vacant_site_in_the_perfect_film": "In2Zn2", "atoms_within_4_Å_of_the_defect_or_described_below,_by_their_numbers_in_this_cell,_xyz_in_Å": "the vacant site: 0.00 0.00 0.00; In 11: -0.97 -0.37 0.69; Zn 57: -0.50 0.28 -1.87; O 120: 0.63 -0.94 2.01; In 3: 1.95 -1.53 0.55; Zn 70: -0.30 2.70 -0.15; O 85: 1.61 2.30 0.39; O 112: -0.54 2.22 -1.99; O 105: -2.80 0.55 1.01; O 91: -1.90 -2.37 0.29; O 86: 0.92 -0.52 -2.94; O 141: 1.17 -2.90 -0.85; O 77: -2.55 0.05 -2.03; O 123: 3.22 -0.58 -0.74; Zn 43: -2.70 -1.80 -1.52; O 146: -0.92 3.04 1.72; In 0: 3.17 1.65 -0.80; Zn 38: 1.02 2.79 2.20; Zn 65: 0.53 0.03 3.69; Zn 39: -3.49 1.13 -0.70; Zn 24: 0.58 -2.46 -2.87; In 1: -0.58 -3.87 -0.35; O 143: -1.37 0.47 3.71", "about_this_form": ["In r²SCAN this form's highest filled level lies 0.3 to 0.7 eV under the conduction edge. "], "O": "atom 143", "is": "the most changed O within 4 Å", "neighbours_(and_how_many_O_each_metal_has)": "Zn at 1.94 Å (4 O), Zn at 1.95 Å (4 O), Zn at 2.02 Å (4 O), In at 2.23 Å (6 O)", "from_the_defect_Å": 3.99, "in_the_perfect_film": "Zn at 1.99 Å (4 O), Zn at 2.00 Å (4 O), Zn at 2.07 Å (4 O), In at 2.33 Å (6 O), In at 2.34 Å (6 O)", "moved_from_there_Å": 0.14, "initial-state_shift_in_r²SCAN_eV": -0.23, "of_which_the_change_from_the_perfect_film_eV": -0.54, "absorption_in_the_perfect_film": {"cross-section_in_Mb_at_every_0.5_eV_from_528_eV": {"r²SCAN, whole hole": "0.00 0.00 0.00 0.00 0.00 0.01 0.02 0.07 0.18 0.37 0.66 0.96 0.99 0.92 0.86 0.90 0.91 0.83 0.88 1.08 1.06 0.87 0.76 0.66 0.55 0.48 0.41 0.36 0.32 0.30 0.29 0.27 0.28 0.30 0.32 0.30 0.28 0.27 0.25 0.29 0.34", "r²SCAN, half a hole": "0.00 0.00 0.00 0.00 0.01 0.02 0.06 0.14 0.25 0.42 0.66 0.81 0.92 0.95 0.92 0.95 0.90 0.84 1.05 1.33 1.35 1.21 1.04 0.88 0.78 0.67 0.55 0.48 0.43 0.39 0.36 0.35 0.37 0.38 0.36 0.34 0.31 0.28 0.32 0.38 0.38", "LAK, whole hole": "0.00 0.00 0.00 0.00 0.00 0.01 0.03 0.08 0.20 0.39 0.68 0.94 0.95 0.89 0.84 0.89 0.88 0.79 0.85 1.04 1.01 0.82 0.72 0.63 0.52 0.46 0.40 0.35 0.31 0.29 0.28 0.26 0.26 0.29 0.31 0.29 0.28 0.27 0.25 0.28 0.33"}, "peaks_in_eV_(and_Mb)": {"r²SCAN, whole hole": "533.8 (1.00), 535.8 (0.92), 537.7 (1.12), 544.9 (0.32)", "r²SCAN, half a hole": "534.3 (0.95), 537.7 (1.38)", "LAK, whole hole": "533.7 (0.97), 535.7 (0.90), 537.7 (1.07), 544.9 (0.31)"}, "edge_eV": {"r²SCAN, whole hole": 532.2, "r²SCAN, half a hole": 532.01, "LAK, whole hole": 532.15}, "mean_energy_eV": {"r²SCAN, whole hole": 538.23, "r²SCAN, half a hole": 538.49, "LAK, whole hole": 538.19}}, "absorption_with_the_defect": {"cross-section_in_Mb_at_every_0.5_eV_from_528_eV": {"r²SCAN, whole hole": "0.00 0.00 0.00 0.00 0.00 0.01 0.04 0.10 0.20 0.39 0.62 0.70 0.78 0.93 0.95 0.88 0.82 0.84 0.98 1.02 0.94 0.84 0.75 0.68 0.58 0.50 0.44 0.42 0.39 0.34 0.30 0.30 0.36 0.40 0.37 0.33 0.30 0.27 0.28 0.30 0.31", "r²SCAN, half a hole": "0.00 0.00 0.00 0.00 0.02 0.04 0.09 0.16 0.28 0.44 0.52 0.58 0.77 0.93 0.93 0.86 0.79 0.89 1.12 1.23 1.21 1.09 1.03 0.95 0.81 0.66 0.59 0.56 0.49 0.41 0.38 0.42 0.47 0.46 0.42 0.37 0.33 0.33 0.34 0.35 0.36", "LAK, whole hole": "0.00 0.00 0.00 0.00 0.00 0.02 0.05 0.11 0.22 0.42 0.63 0.67 0.76 0.91 0.94 0.87 0.78 0.81 0.95 0.98 0.90 0.80 0.71 0.65 0.56 0.49 0.43 0.40 0.38 0.33 0.29 0.29 0.34 0.38 0.36 0.32 0.29 0.26 0.27 0.29 0.31"}, "peaks_in_eV_(and_Mb)": {"r²SCAN, whole hole": "534.8 (0.96), 537.3 (1.02), 544.5 (0.40)", "r²SCAN, half a hole": "534.7 (0.95), 537.6 (1.24), 544.2 (0.48)", "LAK, whole hole": "534.8 (0.95), 537.3 (0.98), 544.5 (0.38)"}, "edge_eV": {"r²SCAN, whole hole": 532.14, "r²SCAN, half a hole": 531.89, "LAK, whole hole": 532.08}, "mean_energy_eV": {"r²SCAN, whole hole": 538.47, "r²SCAN, half a hole": 538.75, "LAK, whole hole": 538.41}}, "change_from_the_perfect_film_eV": {"edge": {"r²SCAN, whole hole": -0.06, "r²SCAN, half a hole": -0.12, "LAK, whole hole": -0.07}, "mean energy": {"r²SCAN, whole hole": 0.24, "r²SCAN, half a hole": 0.26, "LAK, whole hole": 0.23}}, "run_times": ["r²SCAN ground state, with core levels and field gradients, in VASP, 2 runs (149 to 150 atoms): 371 to 380 s each on 16 vCPUs (Intel Xeon).", "r²SCAN single point with a core hole, and its absorption at that density, in VASP, 2 runs (149 to 150 atoms): 1,039 to 2,077 s each on 16 vCPUs (AMD EPYC, Intel Xeon).", "r²SCAN single point with half a core hole, and its absorption at that density, in VASP, 2 runs (149 to 150 atoms): 1,289 to 1,623 s each on 16 vCPUs (AMD EPYC, Intel Xeon).", "LAK single point with a core hole, and its absorption at that density, in VASP, 2 runs (149 to 150 atoms): 1,328 to 1,443 s each on 16 vCPUs (AMD EPYC).", "LAK ground state, with core levels and field gradients, in VASP, 2 runs (149 to 150 atoms): 411 to 424 s each on 16 vCPUs (Intel Xeon)."]}